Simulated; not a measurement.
{"formula": "Bi6TeO12", "space_group": "R-3", "property": "surface energy and band edges", "of": {"face": "(1 1 -2 0)", "termination": "Bi, with O at 0.34 Å and O at 0.66 Å beneath it as cut"}, "method": {"name": "r²SCAN on a slab, with HSE06 for the band edges that are marked so", "program": "dft", "known_error": "In our tests on ten faces, ionisation energies were on average 0.4 eV off in HSE06 and 0.8 in r²SCAN, and up to 1.1 and 1.7 too low (MgO), and seven faces' affinities 0.3 and 0.4 eV off on average, and up to 0.9 and 1.2; the surface energy is untested."}, "notes": ["Layers, chains or molecules can stay where the learned potential left them, with forces under the limit, so the outer atoms' moves are unsure.", "The cut breaks only long contacts, 21.2 Bi–O (2.72 to 2.94 Å) per nm², for the two new faces together.", "The slab is bare and stoichiometric. A learned potential (PET-OMat) chose its cut and starting positions, from which r²SCAN relaxed it, with its middle held. A reconstruction may have been missed.", "The remaining notes are on the crystal's structure and ground state.", "With spin–orbit coupling a gap in r²SCAN is usually too narrow, so it needn't be nearer the real one than the gap without."], "values": {"surface_energy_J_per_m2": 0.28, "ionisation_energy_eV": 5.16, "electron_affinity_eV": 2.25, "ionisation_energy_hse06_eV": 5.58, "electron_affinity_hse06_eV": 1.99, "gap_at_face_eV": 2.91, "tensile_surface_stress_averaged_over_directions_N_per_m": 0.3, "outer_atoms_move_out_from_slab_middle_A": {"Bi": -0.15}}, "structure": {"cell": {"a": 10.501, "c": 9.341}, "sites": [["Bi", "18f", 0.046, 0.236, 0.6573], ["Te", "3a", 0, 0, 0], ["O", "18f", 0.0413, 0.1704, 0.8846], ["O", "18f", 0.0386, 0.1999, 0.3895]], "relaxed_in": "r²SCAN", "starting_structure": "a calculated one from the Open Quantum Materials Database", "slab": {"atoms": 57, "thickness_A": 15.8, "surface_cell": {"a": 6.82, "b": 8.69, "gamma": 107.0}}}, "ground_state": {"method": "r²SCAN", "program": "dft", "energy_above_hull_meV_per_atom": 12, "magnetic_order": "none"}, "notes_on_the_results": {"notes": ["The values leave out spin–orbit coupling, which takes the crystal's gap from 2.91 to 2.69 eV, and can move both band edges.", "The remaining notes are on the crystal's structure and ground state.", "Without spin–orbit coupling, a wide gap in r²SCAN of an oxide of Bi is typically within about 10% of the measured edge of absorption."]}, "run_times": {"this_property": ["The learned potential PET-OMat, first guess at the structure, which DFT may not use (19 atoms): 9 s on 4 vCPUs (Intel Xeon).", "The learned potential PET-OMat, screening and relaxations of candidate slabs, 3 runs (at most 128 atoms): from 2.2 min (1 face) to 9.2 min (14 faces) on 16 vCPUs (AMD EPYC), summing to 14 min.", "r²SCAN relaxation in a fixed cell, 6 runs (cell with vacuum): from 17 s (38 atoms, 6 k-points, 7 steps) to 2.7 min (171 atoms, 3 k-points, 8 steps) on 16 vCPUs (AMD EPYC), summing to 9.5 min.", "r²SCAN single point, 9 runs: from 14 s (19 atoms, 78 k-points) to 2.5 min (171 atoms, 6 k-points, cell with vacuum) on 16 vCPUs (AMD EPYC), summing to 7.8 min.", "r²SCAN single point, 3 runs: from 14 s (19 atoms, 39 k-points) to 28 s (38 atoms, 4 k-points, cell with vacuum) on 4 vCPUs (AMD EPYC), summing to 63 s.", "r²SCAN single point with band energies, 3 runs (cell with vacuum): from 43 s (57 atoms, 9 k-points, bands at 20 k-points) to 5.4 min (171 atoms, 6 k-points, bands at 14 k-points) on 16 vCPUs (AMD EPYC), summing to 9.0 min.", "r²SCAN single point with band energies, 2 runs (19 atoms, bands at 1 k-point): 8 s (3×3×3 k-mesh) and 11 s (54 k-points) on 4 vCPUs (AMD EPYC).", "HSE06 single point with band energies (19 atoms, 54 k-points, bands at 3 k-points): 45 s on 16 vCPUs (AMD EPYC).", "HSE06 single point (38 atoms, 4 k-points, cell with vacuum): 7.8 min on 16 vCPUs (AMD EPYC).", "HSE06 single point, 2 runs (114 atoms, 2 k-points, cell with vacuum): 37 to 72 min each on 32 vCPUs.", "Together these used 71 vCPU-hours.", "These runs were for 3 cuts of its faces together."]}}